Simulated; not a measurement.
{"formula": "Re3HS4", "space_group": "C2/m", "property": "refractive index and optical absorption", "method": {"name": "r²SCAN by independent particles, moved to HSE06's gap, without excitons, local fields, phonons or spin–orbit coupling", "program": "dft", "known_error": "In our tests on 54 crystals with direct gaps over 1.2 eV, it missed the refractive index measured below the gap by 3% on average, while Abbe numbers were about a quarter too high, and absorption near the edge was often only half the measured."}, "notes": ["If p, d or f levels of Re form a band edge, spin–orbit coupling mixes them, which can brighten a weak or forbidden transition, though not one that parity forbids.", "The onsets share the error of HSE06's gap. In our tests on 150 semiconductors to which it gave 1 to 4 eV, HSE06 missed the measured gap by 0.3 eV on average, and was up to about 1 eV too narrow in ionic ones.", "Coordinates of k are in the reciprocal axes of the conventional cell.", "The remaining notes are on the crystal's structure and ground state.", "The gap in r²SCAN is typically 20 to 30% too narrow, by our tests.", "With spin–orbit coupling a gap in r²SCAN is usually too narrow, so it needn't be nearer the real one than the gap without."], "caution": "Some of these results are doubtful; see the notes after them.", "structure": {"cell": {"a": 10.126, "b": 10.364, "c": 6.4, "beta": 111.24}, "sites": [["Re", "4i", 0.0731, 0, 0.3071], ["Re", "8j", 0.1265, 0.1257, 0.9975], ["H", "4e", 0.25, 0.25, 0], ["S", "4i", 0.1823, 0, 0.7247], ["S", "4i", 0.3021, 0, 0.2786], ["S", "8j", 0.0679, 0.2319, 0.2833]], "relaxed_in": "r²SCAN", "starting_structure": "a guess, made by putting other elements into another crystal's structure, and relaxing or resizing it with learned potentials"}, "values": {"refractive_index_at_long_wavelengths": 3.02, "electronic_permittivity": 9.1, "refractive_index_at_589_nm": 3.37, "refractive_index_at_589_nm_by_polarisation": {"along b": 3.2, "at 6° from a": 3.3, "nearly perpendicular to the ab plane": 3.59}, "birefringence_at_long_wavelengths": 0.235, "birefringence_at_589_nm": 0.388, "abbe_number": null, "onset_of_direct_absorption_at_1_per_μm_eV": 2.42, "onset_above_band_gap_eV": 0.46, "onset_of_direct_absorption_at_10_per_μm_eV": 2.85, "direct_absorption_at_589_nm_per_μm": 0, "efficiency_of_an_ideal_solar_cell_0.5_μm_thick_by_direct_absorption_percent": 11.0}, "ground_state": {"method": "r²SCAN", "program": "dft", "energy_above_hull_meV_per_atom": 0, "magnetic_order": "none"}, "notes_on_the_results": {"notes": ["Every transition is moved up by 0.60 eV, which makes the least direct gap 2.29 eV, as in HSE06. The band gap in HSE06 is 1.96 eV, and without phonons nothing is absorbed between the two.", "The transition across r²SCAN's least direct gap, at the zone-boundary point k = (0, 1, 0), is forbidden or nearly so: its Kane energy 2|p|²/m is under 0.01 eV. The first transition at that point whose mean Kane energy is 1 eV or more lies 0.15 eV higher.", "The polarisations' onsets lie close together: their spread, from where one reaches 1 per μm to where all do, is 0.06 eV.", "Up to 9 eV, the mean ε₂, smoothed by 0.1 eV, has peaks of 9.4 at 3.4 eV, 13 at 4.3 eV and 12 at 5.9 eV.", "The mean index rises by 0.4153 from 656 to 486 nm, for an Abbe number of 5.7, which doesn't count, since the crystal absorbs at or near those wavelengths.", "Sunlight (AM1.5G) offers 15.5 mA/cm² above the band gap of 1.96 eV, of which a film 500 nm thick on a mirror, with no reflection at its front, absorbs 7.3 by direct transitions. With only the radiative loss of a perfect absorber with that gap, a film's efficiency would be 11.0%. With so indirect a gap a real film also absorbs with a phonon's help, as silicon does, and could be far more efficient.", "Spin–orbit coupling, which is left out, narrows the least direct gap by 0.14 eV, and may move the onsets by as much."]}, "run_times": {"this_property": ["HSE06 single point with band energies (16 atoms, 60 k-points, bands at 6 k-points): 42 s on 16 vCPUs (Intel Xeon).", "r²SCAN single point with independent-particle optics (16 atoms, 60 k-points, 30-point k-mesh for the optics, 161 bands, k·p interpolation between the k-points): 2.6 min on 4 vCPUs (Intel Xeon).", "r²SCAN single point with independent-particle optics (16 atoms, 60 k-points, 1 k-point for the optics, 56 empty bands): 34 s on 4 vCPUs (Intel Xeon).", "Together these used 24 vCPU-minutes."]}}